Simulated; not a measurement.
{"series": "Ions by the loss of iBu from MMe(iBu), in the gas", "what_changes": "the central atom, M", "about": "These values are gathered from the members' own records, and the series may have further members that aren't given here. A pair of members is compared in the methods that have both. The methods disagree on it if two put it in opposite orders, each by more than any stated margin, and it's otherwise too close to tell if one is within that margin. Signs are counted likewise. A percentage is null where the mean size is within the margin. Agreement between methods doesn't show that they're right.", "quantities": [{"quantity": "the threshold at 0 K of dissociative attachment, with the electron on what is lost, in eV", "methods_and_checks": ["A threshold is the least energy that an electron has to bring for the parts at rest, with no barrier or resonance calculated, and a negative one means that the step gives out energy. Single points in PySCF, in a triple-zeta basis with diffuse functions (quadruple zeta for CCSD(T)), on ωB97X-D3(BJ) structures, with a shared spin–orbit shift and, unless the value is vertical, zero-point energy. A member may never have been made. Each ion has the lowest form that any start reached. Other isomers weren't searched for, and may lie lower. Thresholds of attachment aren't checked against measurements."], "members": [{"member": "e⁻ + ZnMe(iBu) → ZnMe + iBu⁻", "ωB97M-V": 2.94, "PBE0-D3(BJ)": 2.92, "r²SCAN-D4": 2.85, "B2GP-PLYP-D3(BJ)": 2.95, "CCSD(T)": 3.05}, {"member": "e⁻ + AlMe(iBu) → AlMe + iBu⁻", "ωB97M-V": 1.52, "PBE0-D3(BJ)": 1.87, "r²SCAN-D4": 1.9, "B2GP-PLYP-D3(BJ)": 1.72, "CCSD(T)": 1.56}, {"member": "e⁻ + GaMe(iBu) → GaMe + iBu⁻", "ωB97M-V": 1.17, "PBE0-D3(BJ)": 1.39, "r²SCAN-D4": 1.38, "B2GP-PLYP-D3(BJ)": 1.31, "CCSD(T)": 1.17}, {"member": "e⁻ + InMe(iBu) → InMe + iBu⁻", "ωB97M-V": 0.92, "PBE0-D3(BJ)": 1.03, "r²SCAN-D4": 1.01, "B2GP-PLYP-D3(BJ)": 0.93, "CCSD(T)": 0.84}], "agreement": {"margin": 0.05, "all methods": {"on_each_member's_sign": {"agree": 4, "disagree": 0}, "on_each_pair's_order": {"agree": 6, "disagree": 0}}, "PBE0-D3(BJ) against ωB97M-V": {"on_each_member's_sign": {"agree": 4, "disagree": 0}, "on_each_pair's_order": {"agree": 6, "disagree": 0}, "mean_difference": 0.165, "mean_absolute_difference_as_percent_of_the_mean_size": 10.7, "mean_absolute_difference_in_changes_between_members_as_percent_of_their_mean_size": 19.0}, "r²SCAN-D4 against ωB97M-V": {"on_each_member's_sign": {"agree": 4, "disagree": 0}, "on_each_pair's_order": {"agree": 6, "disagree": 0}, "mean_difference": 0.147, "mean_absolute_difference_as_percent_of_the_mean_size": 11.8, "mean_absolute_difference_in_changes_between_members_as_percent_of_their_mean_size": 23.9}, "B2GP-PLYP-D3(BJ) against ωB97M-V": {"on_each_member's_sign": {"agree": 4, "disagree": 0}, "on_each_pair's_order": {"agree": 6, "disagree": 0}, "mean_difference": 0.09, "mean_absolute_difference_as_percent_of_the_mean_size": 5.5, "mean_absolute_difference_in_changes_between_members_as_percent_of_their_mean_size": 10.9}, "CCSD(T) against ωB97M-V": {"on_each_member's_sign": {"agree": 4, "disagree": 0}, "on_each_pair's_order": {"agree": 6, "disagree": 0}, "mean_difference": 0.0175, "mean_absolute_difference_as_percent_of_the_mean_size": 3.5, "mean_absolute_difference_in_changes_between_members_as_percent_of_their_mean_size": 9.5}}}, {"quantity": "the threshold at 0 K of dissociative ionisation, in eV", "methods_and_checks": ["A threshold is the least energy that an electron has to bring for the parts at rest, with no barrier or resonance calculated, and a negative one means that the step gives out energy. Single points in PySCF, in a triple-zeta basis with diffuse functions (quadruple zeta for CCSD(T)), on ωB97X-D3(BJ) structures, with a shared spin–orbit shift and, unless the value is vertical, zero-point energy. A member may never have been made. Each ion has the lowest form that any start reached. Other isomers weren't searched for, and may lie lower. The check that follows covers only the members that are marked as within it. On 16 measured thresholds of dissociative ionisation (of halomethanes, three hydrides and three carbonyls), ωB97M-V is off by a mean of 0.25 eV (2.1%), which passes the limit of 3% that was set beforehand, as do its trends."], "members": [{"member": "e⁻ + ZnMe(iBu) → ZnMe⁺ + iBu + 2 e⁻", "ωB97M-V": 10.25, "PBE0-D3(BJ)": 10.15, "r²SCAN-D4": 10.21, "B2GP-PLYP-D3(BJ)": 10.18, "CCSD(T)": 10.39}, {"member": "e⁻ + AlMe(iBu) → AlMe⁺ + iBu + 2 e⁻", "ωB97M-V": 9.32, "PBE0-D3(BJ)": 9.45, "r²SCAN-D4": 9.37, "B2GP-PLYP-D3(BJ)": 9.38, "CCSD(T)": 9.52}, {"member": "e⁻ + GaMe(iBu) → GaMe⁺ + iBu + 2 e⁻", "ωB97M-V": 9.05, "PBE0-D3(BJ)": 9.04, "r²SCAN-D4": 9.01, "B2GP-PLYP-D3(BJ)": 9.06, "CCSD(T)": 9.16}, {"member": "e⁻ + InMe(iBu) → InMe⁺ + iBu + 2 e⁻", "ωB97M-V": 8.39, "PBE0-D3(BJ)": 8.26, "r²SCAN-D4": 8.18, "B2GP-PLYP-D3(BJ)": 8.24, "CCSD(T)": 8.37}], "agreement": {"margin": 0.05, "all methods": {"on_each_member's_sign": {"agree": 4, "disagree": 0}, "on_each_pair's_order": {"agree": 6, "disagree": 0}}, "PBE0-D3(BJ) against ωB97M-V": {"on_each_member's_sign": {"agree": 4, "disagree": 0}, "on_each_pair's_order": {"agree": 6, "disagree": 0}, "mean_difference": -0.0275, "mean_absolute_difference_as_percent_of_the_mean_size": 1.0, "mean_absolute_difference_in_changes_between_members_as_percent_of_their_mean_size": 14.9}, "r²SCAN-D4 against ωB97M-V": {"on_each_member's_sign": {"agree": 4, "disagree": 0}, "on_each_pair's_order": {"agree": 6, "disagree": 0}, "mean_difference": -0.06, "mean_absolute_difference_as_percent_of_the_mean_size": 0.9, "mean_absolute_difference_in_changes_between_members_as_percent_of_their_mean_size": 13.3}, "B2GP-PLYP-D3(BJ) against ωB97M-V": {"on_each_member's_sign": {"agree": 4, "disagree": 0}, "on_each_pair's_order": {"agree": 6, "disagree": 0}, "mean_difference": -0.0375, "mean_absolute_difference_as_percent_of_the_mean_size": 0.8, "mean_absolute_difference_in_changes_between_members_as_percent_of_their_mean_size": 12.1}, "CCSD(T) against ωB97M-V": {"on_each_member's_sign": {"agree": 4, "disagree": 0}, "on_each_pair's_order": {"agree": 6, "disagree": 0}, "mean_difference": 0.107, "mean_absolute_difference_as_percent_of_the_mean_size": 1.3, "mean_absolute_difference_in_changes_between_members_as_percent_of_their_mean_size": 11.8}}}, {"quantity": "the threshold at 0 K of dissociative attachment, with the electron on what remains, in eV", "methods_and_checks": ["A threshold is the least energy that an electron has to bring for the parts at rest, with no barrier or resonance calculated, and a negative one means that the step gives out energy. Single points in PySCF, in a triple-zeta basis with diffuse functions (quadruple zeta for CCSD(T)), on ωB97X-D3(BJ) structures, with a shared spin–orbit shift and, unless the value is vertical, zero-point energy. A member may never have been made. Each ion has the lowest form that any start reached. Other isomers weren't searched for, and may lie lower. Thresholds of attachment aren't checked against measurements."], "members": [{"member": "e⁻ + ZnMe(iBu) → ZnMe⁻ + iBu", "ωB97M-V": 2.19, "PBE0-D3(BJ)": 2.1, "r²SCAN-D4": 2.04, "B2GP-PLYP-D3(BJ)": 2.18, "CCSD(T)": 2.3}, {"member": "e⁻ + InMe(iBu) → InMe⁻ + iBu", "ωB97M-V": 0.88, "PBE0-D3(BJ)": 0.74, "r²SCAN-D4": 0.62, "B2GP-PLYP-D3(BJ)": 0.81, "CCSD(T)": 0.79}], "agreement": {"margin": 0.05, "all methods": {"on_each_member's_sign": {"agree": 2, "disagree": 0}, "on_each_pair's_order": {"agree": 1, "disagree": 0}}, "PBE0-D3(BJ) against ωB97M-V": {"on_each_member's_sign": {"agree": 2, "disagree": 0}, "on_each_pair's_order": {"agree": 1, "disagree": 0}, "mean_difference": -0.115, "mean_absolute_difference_as_percent_of_the_mean_size": 7.5, "mean_absolute_difference_in_changes_between_members_as_percent_of_their_mean_size": 3.8}, "r²SCAN-D4 against ωB97M-V": {"on_each_member's_sign": {"agree": 2, "disagree": 0}, "on_each_pair's_order": {"agree": 1, "disagree": 0}, "mean_difference": -0.205, "mean_absolute_difference_as_percent_of_the_mean_size": 13.4, "mean_absolute_difference_in_changes_between_members_as_percent_of_their_mean_size": 8.4}, "B2GP-PLYP-D3(BJ) against ωB97M-V": {"on_each_member's_sign": {"agree": 2, "disagree": 0}, "on_each_pair's_order": {"agree": 1, "disagree": 0}, "mean_difference": -0.04, "mean_absolute_difference_as_percent_of_the_mean_size": 2.6, "mean_absolute_difference_in_changes_between_members_as_percent_of_their_mean_size": 4.6}, "CCSD(T) against ωB97M-V": {"on_each_member's_sign": {"agree": 2, "disagree": 0}, "on_each_pair's_order": {"agree": 1, "disagree": 0}, "mean_difference": 0.01, "mean_absolute_difference_as_percent_of_the_mean_size": 6.5, "mean_absolute_difference_in_changes_between_members_as_percent_of_their_mean_size": 15.3}}}]}